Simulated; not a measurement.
{"formula": "Sc2ZrIr", "space_group": "Pnma", "property": "plasma frequency and Fermi velocity", "method": {"name": "r²SCAN", "program": "The DFT code and BoltzTraP2 26.3.1", "known_error": "In our tests on 28 metals, its plasma frequencies missed the measured ones by 13% in the median and were mostly too high, most of all in the magnets Fe and FeSn, at 1.7 and 2.6 times the measured."}, "notes": ["BoltzTraP2 interpolated the bands from 280 irreducible k-points. The sums over the Fermi surface are at 300 K, without spin–orbit coupling. The plasma frequency is Drude's, unscreened. All electrons are taken to have one mean free path λ, which isn't calculated. Correlations that make electrons heavier are left out."], "structure": {"cell": {"a": 6.649, "b": 8.769, "c": 5.944}, "sites": [["Sc", "8d", 0.1785, 0.059, 0.1767], ["Zr", "4c", 0.0275, 0.25, 0.6134], ["Ir", "4c", 0.3888, 0.25, 0.4633]], "relaxed_in": "r²SCAN", "starting_structure": "a calculated one from the Alexandria database"}, "values": {"plasma_frequency_eV": 2.16, "rms_fermi_velocity_1e5_m_per_s": 1.92, "resistivity_times_mean_free_path_1e-16_ohm_m2": 21.9, "lowest_plasma_frequency_eV": 1.76, "highest_plasma_frequency_eV": 2.78, "resistivity_times_mean_free_path_along_best_axis_1e-16_ohm_m2": 14.3, "resistivity_times_mean_free_path_along_worst_axis_1e-16_ohm_m2": 31.6}, "ground_state": {"method": "r²SCAN", "program": "dft", "energy_above_hull_meV_per_atom": 78, "magnetic_order": "none"}, "notes_on_the_results": {"notes": ["The plasma frequency is 2.78 eV along a, 1.79 along c and 1.76 along b, with a root mean square of 2.16. On their own k-mesh, these sums have 1.06 states per eV and atom at the Fermi level.", "The resistivity times λ is 14.3 × 10⁻¹⁶ Ω m² along a, 28.2 along b and 31.6 along c, with a harmonic mean of 21.9."]}, "run_times": {"this_property": ["r²SCAN single point with band energies, 5 runs (16 atoms, 144 k-points): from 24 s (bands at 54 k-points) to 46 s (bands at 320 k-points) on 16 vCPUs, summing to 3.0 min.", "BoltzTraP2, band interpolation and Boltzmann transport, 3 runs (16 atoms): from 2 s (11 bands, 123 irreducible k-points) to 3 s (11 bands, 280 irreducible k-points) on 4 vCPUs (AMD EPYC), summing to 8 s.", "Together these used 49 vCPU-minutes."]}}